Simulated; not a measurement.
{"formula": "C32H22CuF2N6S4", "space_group": "C2/m", "property": "refractive index and optical absorption", "method": {"name": "r²SCAN+rVV10 by independent particles, moved to HSE06's gap, without excitons, local fields, phonons or spin–orbit coupling", "program": "dft", "known_error": "We have no test on magnets, and in our tests on 54 other crystals with direct gaps over 1.2 eV, it missed the refractive index measured below the gap by 3% on average."}, "notes": ["In a magnet one shift for all transitions is crude, and those within an ion's own shell, which colour many such crystals, are missing. Local fields, which are strong in a molecule or a molecular ion, would lower the index most along its bonds, and can halve the birefringence.", "The onsets share the error of HSE06's gap. In our tests on 44 magnetic insulators of 3d metals, HSE06 missed the measured gap, mostly an edge of absorption, by 0.7 eV on average, and was usually too wide.", "Coordinates of k are in the reciprocal axes of the conventional cell.", "The remaining notes are on the crystal's structure and ground state.", "Without a U, the gap in r²SCAN+rVV10 of a compound with moments on an open d shell can be several times too narrow.", "r²SCAN+rVV10 can choose the wrong magnetic order, or give one to a crystal that really has none."], "caution": "Some of these results are doubtful; see the notes after them.", "structure": {"cell": {"a": 13.504, "b": 12.149, "c": 10.107, "beta": 106.94}, "sites": [["Cu", "2a", 0, 0, 0], ["C", "4i", 0.2161, 0, 0.3463], ["C", "4i", 0.2491, 0, 0.2166], ["C", "4i", 0.309, 0, 0.9784], ["C", "4i", 0.4808, 0, 0.6939], ["C", "8j", 0.0679, 0.0569, 0.7395], ["C", "8j", 0.0631, 0.4012, 0.3637], ["C", "8j", 0.1075, 0.1141, 0.6449], ["C", "8j", 0.1504, 0.4034, 0.4758], ["C", "8j", 0.2043, 0.4, 0.9635], ["C", "8j", 0.2348, 0.4008, 0.8436], ["N", "4i", 0.3077, 0, 0.4711], ["N", "8j", 0.1408, 0.1615, 0.5676], ["H", "4i", 0.4521, 0, 0.2162], ["H", "8j", 0.0314, 0.3223, 0.3218], ["H", "8j", 0.1707, 0.0727, 0.353], ["H", "8j", 0.188, 0.3296, 0.5251], ["H", "8j", 0.1907, 0.3238, 1.0112], ["H", "8j", 0.247, 0.3234, 0.7971], ["S", "8j", 0.024, 0.1336, 0.8548], ["F", "4i", 0.3363, 0, 0.8603]], "relaxed_in": "r²SCAN+rVV10", "starting_structure": "a measured one from the Crystallography Open Database"}, "values": {"refractive_index_at_long_wavelengths": 1.86, "electronic_permittivity": 3.47, "refractive_index_at_589_nm": 1.97, "refractive_index_at_589_nm_by_polarisation": {"at 32° from a": 1.66, "at 15° from c": 2.06, "along b": 2.16}, "birefringence_at_long_wavelengths": 0.363, "birefringence_at_589_nm": 0.497, "abbe_number": null, "onset_of_direct_absorption_at_1_per_μm_eV": 2.6, "onset_above_band_gap_eV": 0.6, "onset_of_direct_absorption_at_10_per_μm_eV": 3.06, "direct_absorption_at_589_nm_per_μm": 0.0087, "efficiency_of_an_ideal_solar_cell_0.5_μm_thick_by_direct_absorption_percent": 8.6}, "ground_state": {"method": "r²SCAN+rVV10", "program": "dft", "energy_above_hull_meV_per_atom": 310, "magnetic_order": "ferromagnetic", "kind_of_order_is_decided_in_this_method": false}, "notes_on_the_results": {"notes": ["Every transition is moved up by 0.96 eV, which makes the least direct gap 2.04 eV, as in HSE06. The band gap in HSE06 is 2.00 eV, and without phonons nothing is absorbed between the two.", "The transition across r²SCAN+rVV10's least direct gap, at a point near k = (0.05, 0.4, 0.47), is forbidden or nearly so: its Kane energy 2|p|²/m is under 0.01 eV. The first transition at that point whose mean Kane energy is 1 eV or more lies 1.62 eV higher.", "Direct absorption that is under 1 per μm, but can still matter in a thick piece, begins at the least direct gap of 2.04 eV.", "Some polarisation reaches 1 per μm at 2.47 eV, and at 2.61 eV all of them do, a spread of 0.15 eV. The first polarisation lies at 12° from c and the last at 52° from a, 67° apart. In between, the strongest absorption falls back to 0.36 per μm, at 2.56 eV.", "Up to 9 eV, the mean ε₂, smoothed by 0.1 eV, has 6 peaks, of which the lowest in energy and the most prominent are 1.4 at 3.1 eV, 2.0 at 3.6 eV, 5.3 at 6.3 eV and 2.6 at 8.1 eV.", "Light of 589 nm lies above the direct gap, so the index there is the real part of a complex one, which we haven't tested and which can change fast with the wavelength. The mean index rises by 0.1543 from 656 to 486 nm, for an Abbe number of 6.3, which doesn't count, since the crystal absorbs at or near those wavelengths.", "Sunlight (AM1.5G) offers 14.6 mA/cm² above the band gap of 2.00 eV, of which a film 500 nm thick on a mirror, with no reflection at its front, absorbs 5.6. With only the radiative loss of a perfect absorber with that gap, a film's efficiency would be 8.6%.", "The remaining notes are on the crystal's structure and ground state.", "The magnetic order is undecided, since the lowest states are too close to rank with confidence. The spins lie 9.1 Å or more apart and hardly couple, so they would be paramagnetic at all but the lowest temperatures."]}, "run_times": {"this_property": ["HSE06 single point with band energies (67 atoms, 12 k-points, bands at 5 k-points, spin-polarised): 2.2 min on 32 vCPUs (Intel Xeon).", "r²SCAN+rVV10 single point with independent-particle optics (67 atoms, 48 k-points, 298 bands, k·p interpolation between the k-points, spin-polarised): 6.4 min on 16 vCPUs (Intel Xeon).", "r²SCAN+rVV10 single point with independent-particle optics (67 atoms, 48 k-points, 1 k-point for the optics, 82 empty bands, spin-polarised): 2.6 min on 16 vCPUs (Intel Xeon).", "Together these used 3.6 vCPU-hours."]}}